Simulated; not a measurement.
{"formula": "C15H17NO3", "space_group": "P2_1", "property": "spin–orbit splittings at the band edges", "method": {"name": "r²SCAN with spin–orbit coupling", "program": "dft", "known_error": "In our tests on 11 semiconductors with no atom heavier than tellurium, r²SCAN's split-off energies were typically 5% under the measured ones (in Carrier and Wei, arXiv:cond-mat/0403409), while its gaps are usually too narrow, and its spin splittings have had only one test against measurement (Sakano et al., arXiv:1205.3005)."}, "notes": ["The bands, and so the gap, were made self-consistent with spin–orbit coupling, with no atom moved.", "Coordinates of k are in the reciprocal axes of the conventional cell.", "The remaining notes are on the crystal's structure and ground state.", "In a crystal of molecules, the gap in r²SCAN+rVV10 was typically 35 to 45% narrower than by G₀W₀ in our tests."], "structure": {"cell": {"a": 9.989, "b": 5.912, "c": 11.244, "beta": 104.5}, "sites": [["C", "2a", 0.0195, 0, 0.2522], ["C", "2a", 0.0395, 0.2115, 0.3078], ["C", "2a", 0.0592, 0.8005, 0.6374], ["C", "2a", 0.0995, 0.377, 0.7489], ["C", "2a", 0.179, 0.6788, 0.639], ["C", "2a", 0.1892, 0.8138, 0.0058], ["C", "2a", 0.1984, 0.4661, 0.6945], ["C", "2a", 0.2885, 0.4434, 0.0859], ["C", "2a", 0.2947, 0.6942, 0.1085], ["C", "2a", 0.2854, 0.7735, 0.5784], ["C", "2a", 0.2941, 0.6401, 0.4637], ["C", "2a", 0.3775, 0.3364, 0.0145], ["C", "2a", 0.4021, 0.2797, 0.1498], ["C", "2a", 0.4685, 0.8572, 0.7667], ["C", "2a", 0.4859, 0.1607, 0.4142], ["H", "2a", 0.0444, 0.966, 0.5941], ["H", "2a", 0.0963, 0.9333, 0.2084], ["H", "2a", 0.0858, 0.7434, -0.0034], ["H", "2a", 0.1325, 0.3051, 0.3074], ["H", "2a", 0.1164, 0.2121, 0.7924], ["H", "2a", 0.1836, 0.9947, 0.0235], ["H", "2a", 0.1858, 0.3712, 0.0746], ["H", "2a", 0.215, 0.7927, 0.9176], ["H", "2a", 0.2529, 0.4695, 0.4644], ["H", "2a", 0.245, 0.7285, 0.3794], ["H", "2a", 0.2742, 0.7312, 0.1978], ["H", "2a", 0.2659, 0.9526, 0.557], ["H", "2a", 0.2914, 0.3689, 0.6971], ["H", "2a", 0.3393, 0.2023, 0.9497], ["H", "2a", 0.3649, 0.1192, 0.1741], ["H", "2a", 0.3993, 0.7552, 0.1135], ["H", "2a", 0.4552, 0.4453, 0.9921], ["O", "2a", 0.3626, 0.1299, 0.3821], ["O", "2a", 0.3916, 0.0007, 0.7907], ["O", "2a", 0.4398, 0.6188, 0.4703], ["N", "2a", 0.4269, 0.7437, 0.6538]], "relaxed_in": "r²SCAN+rVV10", "starting_structure": "a measured one from the Crystallography Open Database"}, "values": {"r²SCAN_gap_without_the_coupling_eV": 4.46, "r²SCAN_gap_with_the_coupling_eV": 4.46, "valence_top_at": "near k = (0.5, 0.33, 0)", "conduction_bottom_at": "Γ", "valence_spin_splitting_meV": 0, "conduction_spin_splitting_meV": 0, "conduction_spin_splitting_coefficient_α_eV_Å": "under 0.05"}, "ground_state": {"method": "r²SCAN+rVV10", "program": "dft", "energy_above_hull_meV_per_atom": 178, "magnetic_order": "none"}, "notes_on_the_results": {"notes": ["Without the coupling, neither edge is a threefold level that lies clear of the other bands, so no split-off energy is given.", "Spins at the valence edge: the band's two branches lie within 1 meV of each other. The edge lies 0.177 Å⁻¹ from the zone-boundary point k = (0.5, 0.5, 0), where time reversal makes them meet, and 14 meV higher than the band there. That is more than the splitting, so the edge has been moved by something else, and no linear coefficient describes it.", "Spins at the conduction edge: the band's two branches lie within 1 meV of each other. Near Γ they have no splitting that is linear in k, or one with a coefficient under 0.05 eV Å.", "The remaining notes are on the crystal's structure and ground state.", "Its volume ends 5% smaller than in the measured structure from which it began. The calculation leaves out thermal and zero-point expansion."]}, "run_times": {"this_property": ["r²SCAN single point, 2 runs (72 atoms): 15 s (18 k-points) and 42 s (72 k-points) on 16 vCPUs (Intel Xeon).", "r²SCAN single point with band energies, 2 runs (72 atoms, 18 k-points): 18 s (bands at 47 k-points) and 39 s (bands at 26 k-points) on 16 vCPUs.", "r²SCAN+SOC single point with band energies (72 atoms, 18 k-points, with a search for the band edges over many further k-points): 2.1 min on 16 vCPUs (AMD EPYC).", "Together these used 63 vCPU-minutes."]}}